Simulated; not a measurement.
{"formula": "BiCrBO5", "space_group": "C2/c", "property": "electric field gradients and quadrupole couplings", "method": {"name": "r²SCAN+U (U = 1 eV on Cr)", "program": "dft", "known_error": "In our tests on 74 crystals, none a known magnet or with a U, 83 quadrupole couplings lay typically 10% from the measured ones, but small ones can be far off, and in four salts with nearly degenerate d orbitals Fe's Mössbauer splittings were mostly 1.6 to 3 times too large."}, "notes": ["The gradients are for atoms at rest. Vzz is the tensor's principal value of largest size. A coupling is the size of eQVzz/h, for the isotope's tabulated quadrupole moment Q (Stone, IAEA, INDC(NDS)-0833, 2021, and for Bi arXiv:2503.19488). A site's number counts its element's sites in the structure's order. The gradients are calculated with harder PAW data than usual, which can change the gradients at elements other than Bi by about a tenth.", "Spin–orbit coupling is left out, which can move the gradients at and beside Bi. In our tests it moved some heavy elements' by next to nothing, and Bi's in Bi₂Se₃ by over half.", "The gradients are those of the magnetic state, whose order, uneven filling of the orbitals or slight distortion can give a site a gradient or an asymmetry that the structure's symmetry forbids. Where it makes a site's atoms differ, the largest is given. An NQR line leaves out the hyperfine field of that order, which would split it.", "The remaining notes are on the crystal's structure and ground state.", "r²SCAN+U can choose the wrong magnetic order, or give one to a crystal that really has none."], "caution": "Some of these results are doubtful; see the notes after them.", "values": {"sites": {"Bi": {"Vzz_1e21_V_per_m2": 40.1, "asymmetry": 0.57, "Vzz_axis": "at 82° to its shortest bond (to O)", "isotope": "209Bi", "quadrupole_coupling_size_MHz": 409, "highest_NQR_line_MHz": 66.3}, "Cr": {"Vzz_1e21_V_per_m2": -8.98, "asymmetry": 0.52, "isotope": "53Cr", "quadrupole_coupling_size_MHz": 32.6, "highest_NQR_line_MHz": 17.0}, "B": {"Vzz_1e21_V_per_m2": 0.16, "asymmetry": 0.03, "isotope": "11B", "quadrupole_coupling_size_MHz": 0.16, "highest_NQR_line_MHz": 0.08}, "O1": {"Vzz_1e21_V_per_m2": -1.2, "asymmetry": 0.28, "isotope": "17O", "quadrupole_coupling_size_MHz": 0.743, "highest_NQR_line_MHz": 0.219}, "O2": {"Vzz_1e21_V_per_m2": 5.77, "asymmetry": 0.07, "isotope": "17O", "quadrupole_coupling_size_MHz": 3.57, "highest_NQR_line_MHz": 1.07}, "O3": {"Vzz_1e21_V_per_m2": 7.09, "asymmetry": 0.56, "isotope": "17O", "quadrupole_coupling_size_MHz": 4.39, "highest_NQR_line_MHz": 1.25}}}, "structure": {"cell": {"a": 6.327, "b": 8.42, "c": 6.712, "beta": 112.48}, "sites": [["Bi", "4e", 0, 0.3434, 0.25], ["Cr", "4a", 0, 0, 0], ["B", "4e", 0, 0.6847, 0.25], ["O", "4e", 0, 0.0704, 0.25], ["O", "8f", 0.0969, 0.216, 0.6215], ["O", "8f", 0.1746, 0.4242, 0.908]], "relaxed_in": "r²SCAN+U (U = 1 eV on Cr)", "starting_structure": "a calculated one from the Alexandria database"}, "ground_state": {"method": "r²SCAN+U", "program": "dft", "energy_above_hull_meV_per_atom": 101, "magnetic_order": "ferromagnetic"}, "notes_on_the_results": {"notes": ["By Löwdin's projections, Bi's p orbital along the axis of Vzz holds 0.45 electrons, and the two across it 0.52 each on average. These counts move charge from anions to cations, so they compare only between sites with like neighbours, and to about 0.03 electron. In our tests an imbalance of under 0.2 electron followed the gradient poorly.", "At Cr, B, O1, O2 and O3, a coarser mesh of k-points may change the gradient by up to a quarter, or by 0.04 × 10²¹ V/m² where it is small.", "The remaining notes are on the crystal's structure and ground state.", "The electrons with a U may settle in several states, and this is the lowest that a search found in this cell.", "The crystal comes out as a metal with its U, which suits insulators: a U favours moments, and an order of charges or orbitals that would open a gap can be missed."]}, "run_times": {"this_property": ["r²SCAN+U single point with electric field gradients, 2 runs (16 atoms, spin-polarised, 800 eV cutoff): 85 s (528 k-points) and 2.1 min (1,152 k-points) on 16 vCPUs (AMD EPYC).", "r²SCAN+U single point (16 atoms, 768 k-points, spin-polarised): 60 s on 16 vCPUs (AMD EPYC).", "Together these used 72 vCPU-minutes."]}}